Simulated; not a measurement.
{"formula": "LuPtGe", "space_group": "Pnma", "property": "plasma frequency and Fermi velocity", "method": {"name": "r²SCAN", "program": "The DFT code and BoltzTraP2 26.3.1", "known_error": "In our tests on 28 metals, its plasma frequencies missed the measured ones by 13% in the median and were mostly too high, most of all in the magnets Fe and FeSn, at 1.7 and 2.6 times the measured."}, "notes": ["BoltzTraP2 interpolated the bands from 1106 irreducible k-points. The sums over the Fermi surface are at 300 K, without spin–orbit coupling. The plasma frequency is Drude's, unscreened. All electrons are taken to have one mean free path λ, which isn't calculated. Correlations that make electrons heavier are left out."], "structure": {"cell": {"a": 6.866, "b": 4.295, "c": 7.526}, "sites": [["Lu", "4c", 0.0027, 0.25, 0.2033], ["Pt", "4c", 0.2946, 0.25, 0.9164], ["Ge", "4c", 0.1907, 0.25, 0.5908]], "relaxed_in": "r²SCAN", "starting_structure": "a calculated one from the Materials Project"}, "values": {"plasma_frequency_eV": 4.19, "rms_fermi_velocity_1e5_m_per_s": 5.99, "resistivity_times_mean_free_path_1e-16_ohm_m2": 17.8, "lowest_plasma_frequency_eV": 3.53, "highest_plasma_frequency_eV": 5.17, "resistivity_times_mean_free_path_along_best_axis_1e-16_ohm_m2": 11.5, "resistivity_times_mean_free_path_along_worst_axis_1e-16_ohm_m2": 28.5}, "ground_state": {"method": "r²SCAN", "program": "dft", "energy_above_hull_meV_per_atom": 0, "magnetic_order": "none"}, "notes_on_the_results": {"notes": ["The plasma frequency is 5.17 eV along b, 3.67 along a and 3.53 along c, with a root mean square of 4.19. On their own k-mesh, these sums have 0.35 states per eV and atom at the Fermi level.", "The resistivity times λ is 11.5 × 10⁻¹⁶ Ω m² along b, 21.4 along a and 28.5 along c, with a harmonic mean of 17.8."]}, "run_times": {"this_property": ["r²SCAN single point with band energies, 8 runs (12 atoms, 224 k-points): from 14 s (bands at 69 k-points) to 36 s (bands at 320 k-points) on 16 vCPUs (AMD EPYC), summing to 3.4 min.", "BoltzTraP2, band interpolation and Boltzmann transport, 4 runs (12 atoms, 6 bands): from 6 s (69 irreducible k-points) to 15 s (1,106 irreducible k-points) on 4 vCPUs (AMD EPYC), summing to 38 s.", "Together these used 57 vCPU-minutes."]}}